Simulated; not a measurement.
{"formula": "Rb2Sc2HfS6", "space_group": "C2/m", "property": "Bader charges", "method": {"name": "r²SCAN+rVV10, with Bader's analysis of the density", "program": "our DFT code", "known_error": "In our tests on over 100 crystals, our DFT code's and VASP's mean charges of an element differed by 0.01 e in the median, and by about 0.3 e at most, in perchlorates, where our DFT code's match a calculation with all the electrons."}, "notes": ["A Bader charge is not an oxidation state: in a salt it's usually smaller, and in an alloy it also counts how the atoms share the space.", "Our own script averages the atoms' charges, and gives any maximum of the density on a bond between two like atoms of a non-metal or metalloid to those atoms.", "The values leave out spin–orbit coupling.", "The remaining notes are on the crystal's structure and ground state.", "The gap in r²SCAN+rVV10 is typically 20 to 30% too narrow, by our tests."], "structure": {"cell": {"a": 6.467, "b": 11.2, "c": 8.055, "beta": 105.79}, "sites": [["Rb", "4g", 0, 0.168, 0], ["Sc", "4h", 0, 0.3332, 0.5], ["Hf", "2c", 0, 0, 0.5], ["S", "4i", 0.2677, 0, 0.3177], ["S", "8j", 0.2268, 0.1637, 0.6827]], "relaxed_in": "r²SCAN+rVV10", "starting_structure": "a calculated one from the Alexandria database"}, "values": {"mean_charges_e": {"Rb": 0.82, "Sc": 1.88, "Hf": 2.28, "S": -1.28}, "mean_basin_volumes_Å3": {"Rb": 27.3, "Sc": 10.1, "Hf": 12.2, "S": 30.7}}, "ground_state": {"method": "r²SCAN+rVV10", "program": "our DFT code", "energy_above_hull_meV_per_atom": 0, "magnetic_order": "none"}, "notes_on_the_results": {"notes": ["The basins leave out 3% of the cell, where the density is under 0.001 electrons per bohr³."]}, "run_times": {"this_property": ["Our DFT code, r²SCAN+rVV10 single point with Bader charges (11 atoms, 180 k-points): 16 s on 16 vCPUs (Intel Xeon)."]}}